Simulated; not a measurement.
{"formula": "VWSb", "space_group": "I4/mmm", "property": "magnetic ordering temperature, exchange couplings and magnons", "method": {"name": "r²SCAN linear response, with a classical Monte Carlo", "program": "The DFT code and UppASD 6.0.2"}, "notes": ["The spins are turned slightly, with all the electrons free to relax, and the energy is mapped on E = −Σ J e·e over pairs of unit vectors, so a positive J favours parallel spins.", "The Curie–Weiss temperature is much rougher than an ordering temperature, and can have the wrong sign where couplings compete.", "A coupling's neighbours are the number of such pairs that an atom of its first site has, on average.", "The values leave out spin–orbit coupling.", "The remaining notes are on the crystal's structure and ground state.", "r²SCAN+rVV10 can give a metal moments that are too large, or that the real one lacks, and can choose the wrong order."], "caution": "Some of these results are doubtful; see the notes after them.", "structure": {"cell": {"a": 3.192, "c": 22.545}, "sites": [["V", "4e", 0, 0, 0.1539], ["W", "4e", 0, 0, 0.2857], ["Sb", "4e", 0, 0, 0.4206]], "relaxed_in": "r²SCAN+rVV10", "starting_structure": "a calculated one from the Alexandria database"}, "values": {"neel_temperature_K": 172, "mean_field_temperature_K": 191, "curie_weiss_temperature_K": 125, "model_keeps_the_order": true, "magnon_bandwidth_meV": 245, "fastest_magnon_speed_km_per_s": 58, "slowest_magnon_speed_km_per_s": 45, "mean_spins_with_what_they_induce_μB": {"V": 0.5}, "chief_couplings": [{"pair": "V–V", "distance_Å": 3.19, "neighbours": 4, "spins": "parallel", "J_meV": 3.89}, {"pair": "V–V", "distance_Å": 4.51, "neighbours": 4, "spins": "parallel", "J_meV": 2.72}, {"pair": "V–V", "distance_Å": 4.89, "neighbours": 4, "spins": "parallel", "J_meV": -1.6}, {"pair": "V–V", "distance_Å": 6.65, "neighbours": 8, "spins": "parallel", "J_meV": 0.29}, {"pair": "V–V", "distance_Å": 6.94, "neighbours": 1, "spins": "opposed", "J_meV": -2.25}, {"pair": "V–V", "distance_Å": 8.04, "neighbours": 4, "spins": "parallel", "J_meV": 0.64}, {"pair": "V–V", "distance_Å": 9.03, "neighbours": 4, "spins": "parallel", "J_meV": 1.07}]}, "ground_state": {"method": "r²SCAN+rVV10", "program": "dft", "energy_above_hull_meV_per_atom": 147, "magnetic_order": "antiferromagnetic"}, "notes_on_the_results": {"notes": ["In this calculation it is a metal.", "All of one atom's couplings add up to: V +49.5 meV. In such a sum each counts as positive where it favours this order. The model fades them out between 12 and 24 Å, and each sum is of the faded ones, though the chief couplings are given whole. Couplings that aren't listed change these sums markedly. In the model, parallel spins lie 8.6 meV per spin above this order, with the structure held.", "In the model this order is stable against every small turn, so no spiral, canting or other order lies lower.", "Moments this small change their size as they turn, which the model leaves out, so the temperatures may be wrong by a factor of two or more.", "The magnons are from linear spin-wave theory without anisotropy. The higher magnons would be broadened by the electrons' spin flips. The model holds these small moments at a fixed size, so its magnons may be far off.", "The response is on a k-mesh of 726 points, with a smearing of 0.1 eV.", "A metal's distant couplings converge slowly. In our test on 142 metals of up to 16 atoms, by the force theorem, a k-mesh 1.5 times as fine, with the couplings faded out by 36 Å, changed the mean-field temperature by a median 1%. It changed those stiffnesses and magnon speeds that we would give as values by a median 3%, and one in ten by over 14%, and it reversed the order's stability against small turns in 9 of the metals."]}, "run_times": {"this_property": ["r²SCAN single point (12 atoms, 72 k-points, spin-polarised, light settings): 9 s on 4 vCPUs (Intel Xeon).", "r²SCAN single point with exchange couplings (12 atoms, 726 k-points, spin-polarised): 9.9 min on 16 vCPUs (Intel Xeon).", "UppASD, classical Heisenberg Monte Carlo temperature scan with the model's ground state and spin waves (4 spins and 2,016 couplings per cell, supercells of some thousands of spins): 15 min on 2 vCPUs (AMD EPYC).", "Together these used 3.2 vCPU-hours."]}}